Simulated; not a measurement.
{"formula": "MnZnAl2", "space_group": "I4/mmm", "property": "Bader charges", "method": {"name": "r²SCAN, with Bader's analysis of the density", "program": "our DFT code", "known_error": "In our tests on over 100 crystals, our DFT code's and VASP's mean charges of an element differed by 0.01 e in the median, and by about 0.3 e at most, in perchlorates, where our DFT code's match a calculation with all the electrons."}, "notes": ["A Bader charge is not an oxidation state: in a salt it's usually smaller, and in an alloy it also counts how the atoms share the space.", "Our own script averages the atoms' charges, and gives any maximum of the density on a bond between two like atoms of a non-metal or metalloid to those atoms.", "Electrons between the atoms, as in an electride, count as an atom's unless the density has a maximum there.", "The remaining notes are on the crystal's structure and ground state.", "r²SCAN can give a metal moments that are too large, or that the real one lacks, and can choose the wrong order."], "values": {"mean_charges_e": {"Mn": -0.44, "Zn": -0.5, "Al": 0.47}, "mean_basin_volumes_Å3": {"Mn": 15.8, "Zn": 15.4, "Al": 12.6}}, "structure": {"cell": {"a": 3.814, "c": 7.769}, "sites": [["Mn", "2a", 0, 0, 0], ["Zn", "2b", 0, 0, 0.5], ["Al", "4d", 0, 0.5, 0.25]], "relaxed_in": "r²SCAN", "starting_structure": "a calculated one from the Alexandria database"}, "ground_state": {"method": "r²SCAN", "program": "our DFT code", "energy_above_hull_meV_per_atom": 0, "magnetic_order": "antiferromagnetic"}, "run_times": {"this_property": ["Our DFT code, r²SCAN single point with Bader charges (8 atoms, 810 k-points, spin-polarised): 33 s on 4 vCPUs (Intel Xeon)."]}}